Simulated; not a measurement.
{"formula": "FePd3", "space_group": "I4/mmm", "property": "surface energy and work function", "of": {"face": "(1 0 1)", "terminations": ["Pd, with Fe at 0.87 Å beneath it as cut", "Pd, with Pd at 0.87 Å and Fe at 1.73 Å beneath it as cut"]}, "method": {"name": "r²SCAN on a slab", "program": "dft", "known_error": "In our r²SCAN tests on four faces of Fe and Ni, work functions were 0.25 to 1.0 eV too low, and Fe's mean surface energy matched measurement; other magnets' are untested."}, "notes": ["The slab was started in the crystal's magnetic order, and no other was tried at the face.", "The surface stress is rough: in our test on one face of a metal, it went from 0.8 to 1.9 N/m with the mesh and the thickness.", "The moments are sizes, for each element's outermost atoms, however deep those lie. Each is within a sphere whose radius is about 0.4 of its atom's shortest bond, so a change in that bond at the face changes the value by that alone.", "The cut breaks 36.1 Pd–Pd (2.72 to 2.75 Å) and 24.1 Fe–Pd (2.72 to 2.75 Å) bonds per nm², for the two new faces together.", "The slab's two sides differ, so its energy and stress are their means, and any pair of numbers is in the order of the terminations.", "The slab is bare and stoichiometric. A learned potential (PET-OMat) chose its cut and starting positions, from which r²SCAN relaxed it, with its middle held. A reconstruction may have been missed, and no other thickness was tried.", "The remaining notes are on the crystal's structure and ground state.", "r²SCAN puts the magnetic metals Cr, Fe and Co too low in energy beside many of their compounds, so one that has been made can seem unstable, most of all where that element is among its competing phases.", "r²SCAN can give a metal moments that are too large, or that the real one lacks, and can choose the wrong order."], "caution": "The crystal's structure or ground state is in some doubt; see the notes after the results.", "values": {"mean_surface_energy_J_per_m2": 1.95, "work_function_eV": [4.22, 4.59], "mean_tensile_surface_stress_averaged_over_directions_N_per_m": 2.1, "outer_atoms_move_out_from_slab_middle_A": [{"Pd": -0.02}, {"Pd": -0.12}], "moment_within_spheres_of_topmost_atoms_μB": [{"Pd": 0.33, "Fe": 3.55}, {"Pd": 0.27, "Fe": 3.56}], "their_moment_within_spheres_in_the_crystal_μB": [{"Pd": 0.31, "Fe": 3.52}, {"Pd": 0.2, "Fe": 3.52}]}, "structure": {"cell": {"a": 3.882, "c": 7.638}, "sites": [["Fe", "2a", 0, 0, 0], ["Pd", "2b", 0, 0, 0.5], ["Pd", "4d", 0, 0.5, 0.25]], "relaxed_in": "r²SCAN", "starting_structure": "a calculated one from the Alexandria database", "slab": {"atoms": 12, "thickness_A": 10.4, "surface_cell": {"a": 3.88, "b": 4.7, "gamma": 114.4}}}, "ground_state": {"method": "r²SCAN", "program": "dft", "energy_above_hull_meV_per_atom": 6, "magnetic_order": "ferromagnetic"}, "notes_on_the_results": {"notes": ["Another cut of this face gives 1.95 J/m².", "The remaining notes are on the crystal's structure and ground state.", "Another structure of this formula, one built by analogy with a form of MnPd₃, in space group I4/mmm too but with its atoms arranged differently, lies 6 meV per atom below the crystal."]}, "run_times": {"this_property": ["The learned potential PET-OMat, first guess at the structure, which DFT may not use (4 atoms): 8 s on 4 vCPUs (AMD EPYC).", "The learned potential PET-OMat, screening and relaxations of candidate slabs, 3 runs (at most 96 atoms): from 31 s (1 face) to 85 s (13 faces) on 16 vCPUs (AMD EPYC), summing to 2.5 min.", "r²SCAN relaxation in a fixed cell, 4 runs (spin-polarised, cell with vacuum): from 23 s to 62 s (both of those: 12 atoms, 100 k-points, 4 steps) on 16 vCPUs (AMD EPYC), summing to 3.1 min.", "r²SCAN single point, 5 runs (spin-polarised): from 24 s (12 atoms, 196 k-points, cell with vacuum) to 82 s (24 atoms, 98 k-points, cell with vacuum) on 16 vCPUs (AMD EPYC), summing to 4.1 min.", "r²SCAN single point, 3 runs (4 atoms, spin-polarised): from 73 s (3,724 k-points) to 80 s (3,600 k-points) on 4 vCPUs (AMD EPYC), summing to 3.8 min.", "Together these used 2.8 vCPU-hours.", "These runs were for 4 cuts of its faces together."]}}